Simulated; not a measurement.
{"formula": "CaIr2Si2", "space_group": "I4/mmm", "property": "orbital make-up of the electronic states", "method": {"name": "r²SCAN, with Löwdin's projections of the states", "program": "our DFT code", "known_error": "In our tests on 61 crystals, our DFT code and VASP agreed within 0.05 eV on a centre and 1 point on a share nine times in ten, but another choice of orbitals often changes a share by 10 to 60% of itself, and typically moves a centre by 0.1 eV, or by 0.3 for an early metal's d and 0.7 for a metal's p."}, "notes": ["Our DFT code projects the states on free atoms' orbitals, made orthogonal by Löwdin's method, and our own script averages over energy, so counts and shares are approximate.", "A shell's centre is the mean energy of the middle 80% of its filled states, over all its element's atoms, and its marks are the means around their 10% and 90% points. Its count includes its share of the bonds, so a formally empty shell has one too.", "Energies are from the Fermi level, and states are counted down to −12 eV, or −17 for Si 3p. A shell may have gaps between its marks, so its centre is a mean and needn't be a level. Weight in a distant band can pull a mark far out, and the centre too.", "Densities of states are of both spins, and are converged to about 5%, except beside narrow peaks and in dips. Those at the Fermi level are averaged over about 0.1 eV, so beside a steep edge they take in its tail.", "The rest of the states lies in shells that aren't named, such as most elements' outer s, or in no orbital, as between the atoms. Most metals' empty p shells aren't projected on, so their neighbours' counts and shares take in part of that weight.", "The empty d shell of Ca is projected on for the shares, and not for the counts.", "The d shell of Ca is wide enough to take in part of the neighbours' states, so its weight at the Fermi level can be too high.", "These states are calculated without spin–orbit coupling, which would split Ir 5d."], "structure": {"cell": {"a": 4.087, "c": 9.98}, "sites": [["Ca", "2a", 0, 0, 0], ["Ir", "4d", 0, 0.5, 0.25], ["Si", "4e", 0, 0, 0.3738]], "relaxed_in": "r²SCAN", "starting_structure": "a calculated one from the Open Quantum Materials Database"}, "values": {"filled_shells": {"Ir 5d": {"electrons_per_atom": 8.2, "centre_eV": -3.62, "lower_mark_eV": -6.3, "upper_mark_eV": -1.6}, "Si 3p": {"electrons_per_atom": 3.0, "centre_eV": -4.34, "lower_mark_eV": -7.2, "upper_mark_eV": -1.2}}, "states_at_the_fermi_level_per_eV_per_atom": 0.25, "mean_states_per_eV_per_atom_in_ranges_from_the_fermi_level": {"−1.5 to 0 eV": 0.34, "−0.3 to 0 eV": 0.26, "0 to 0.3 eV": 0.26, "0 to 1.5 eV": 0.37}, "shares_at_the_fermi_level_percent": {"Ir 5d": 33, "Si 3p": 27, "Ca 3d": 17, "the rest": 23}, "states_at_the_fermi_level_per_eV_per_atom_of_its_element": {"Ca 3d": 0.21, "Ir 5d": 0.21, "Si 3p": 0.17}}, "ground_state": {"method": "r²SCAN", "program": "our DFT code", "energy_above_hull_meV_per_atom": 0, "magnetic_order": "none"}, "notes_on_the_results": {"notes": ["Within 1.5 eV of the Fermi level the density of states, per eV and atom and averaged over about 0.1 eV, is highest (0.89) at the upper end of that range. Within 1.5 eV of the Fermi level it is lowest (0.25) at +0.60 eV."]}, "run_times": {"this_property": ["Our DFT code, r²SCAN single point with density of states, 2 runs (5 atoms, 9×9×9 k-mesh, 17×17×17 k-mesh for the density of states): 22 to 27 s each on 4 vCPUs (AMD EPYC).", "Of these, the runs added for the analysis of the shells (methods run: r²SCAN) used 88 vCPU-seconds.", "Of these, the runs added for the analysis of the Fermi level (methods run: r²SCAN) used 1.8 vCPU-minutes.", "A calculation may also rest on runs that weren't added for it."]}}